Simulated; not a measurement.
{"formula": "MgNbRu2", "space_group": "P4/mmm", "property": "plasma frequency and Fermi velocity", "method": {"name": "r²SCAN", "program": "The DFT code and BoltzTraP2 26.3.1", "known_error": "In our tests on 28 metals, its plasma frequencies missed the measured ones by 13% in the median and were mostly too high, most of all in the magnets Fe and FeSn, at 1.7 and 2.6 times the measured."}, "notes": ["BoltzTraP2 interpolated the bands from 315 irreducible k-points. The sums over the Fermi surface are at 300 K, without spin–orbit coupling. The plasma frequency is Drude's, unscreened. All electrons are taken to have one mean free path λ, which isn't calculated. Correlations that make electrons heavier are left out."], "values": {"plasma_frequency_eV": 5.52, "rms_fermi_velocity_1e5_m_per_s": 5.66, "resistivity_times_mean_free_path_1e-16_ohm_m2": 10.3, "lowest_plasma_frequency_eV": 4.96, "highest_plasma_frequency_eV": 6.51, "resistivity_times_mean_free_path_along_best_axis_1e-16_ohm_m2": 8.33, "resistivity_times_mean_free_path_along_worst_axis_1e-16_ohm_m2": 11.7}, "structure": {"cell": {"a": 4.376, "c": 3.151}, "sites": [["Mg", "1a", 0, 0, 0], ["Nb", "1c", 0.5, 0.5, 0], ["Ru", "2e", 0, 0.5, 0.5]], "relaxed_in": "r²SCAN", "starting_structure": "a calculated one from the Open Quantum Materials Database"}, "ground_state": {"method": "r²SCAN", "program": "dft", "energy_above_hull_meV_per_atom": 54, "magnetic_order": "none"}, "notes_on_the_results": {"notes": ["The plasma frequency is 4.96 eV in the ab plane and 6.51 along c, with a root mean square of 5.52. On their own k-mesh, these sums have 0.55 states per eV and atom at the Fermi level.", "The resistivity times λ is 11.7 × 10⁻¹⁶ Ω m² in the ab plane and 8.33 along c, with a harmonic mean of 10.3.", "The remaining notes are on the crystal's structure and ground state.", "The crystal lies 54 meV per atom above another structure of this formula, one from OQMD in space group P4/mmm too but with its atoms arranged differently."]}, "run_times": {"this_property": ["r²SCAN single point with band energies, 3 runs (4 atoms, 700 k-points): from 6 s (bands at 125 k-points) to 11 s (bands at 320 k-points) on 4 vCPUs (Intel Xeon), summing to 24 s.", "BoltzTraP2, band interpolation and Boltzmann transport, 2 runs (4 atoms, 6 bands): 8 s (125 irreducible k-points) and 8 s (315 irreducible k-points) on 4 vCPUs (AMD EPYC).", "Together these used 2.7 vCPU-minutes."]}}